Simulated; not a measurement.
{"formula": "CeNbO4", "space_group": "C2/c", "property": "surface energy and band edges", "of": {"face": "(1 1 0)", "termination": "CeO, with O at 0.46 Å beneath it as cut"}, "method": {"name": "r²SCAN+U (U = 1 eV on Ce) on a slab, with HSE06 for the band edges that are marked so", "program": "dft", "known_error": "Magnets with a gap are untested, and on ten faces of other crystals ionisation energies were on average 0.8 eV too low in r²SCAN and 0.4 eV off in HSE06, and up to 1.7 and 1.1 too low. No slab in those tests had a U."}, "notes": ["The slab was started in the crystal's magnetic order, and no other was tried at the face.", "The band edges are the crystal's own, and leave out the face's states in the gap.", "The moments are sizes, for each element's outermost atoms, however deep those lie. Each is within a sphere whose radius is about 0.4 of its atom's shortest bond, so a change in that bond at the face changes the value by that alone.", "The cut breaks 18.1 Ce–O (2.43 to 2.53 Å) bonds per nm², for the two new faces together.", "The slab is bare and stoichiometric. A learned potential (PET-OMat) chose its cut and starting positions, from which r²SCAN+U relaxed it, with its middle held. A reconstruction may have been missed.", "The remaining notes are on the crystal's structure and ground state.", "In our tests on UO₂, CeO₂ and CeF₃, the gap in r²SCAN+U was about 1 to 3 eV too narrow (against the measured gaps in Chen and Kaltsoyannis, J. Phys. Chem. C 126, 11426, 2022; Lukens et al., Chemical Science, 2023; and Itoh et al., Journal of Luminescence, 2009).", "r²SCAN+U can choose the wrong magnetic order, or give one to a crystal that really has none."], "caution": "Some of these results are doubtful; see the notes after them.", "values": {"surface_energy_J_per_m2": 1.05, "ionisation_energy_eV": 2.53, "electron_affinity_eV": 1.23, "ionisation_energy_hse06_eV": 3.69, "electron_affinity_hse06_eV": 0.78, "gap_at_face_eV": 1.19, "empty_surface_states_below_conduction_bottom_eV": 0.1, "tensile_surface_stress_averaged_over_directions_N_per_m": 1.7, "outer_atoms_move_out_from_slab_middle_A": {"O": 0.17, "Ce": -0.28}, "moment_within_spheres_of_topmost_atoms_μB": {"Ce": 0.93}, "their_moment_within_spheres_in_the_crystal_μB": {"Ce": 0.94}}, "structure": {"cell": {"a": 7.322, "b": 11.452, "c": 5.206, "beta": 131.24}, "sites": [["Ce", "4e", 0, 0.1292, 0.25], ["Nb", "4e", 0, 0.6055, 0.25], ["O", "8f", 0.1519, 0.2946, 0.6617], ["O", "8f", 0.2388, 0.4666, 0.1856]], "relaxed_in": "r²SCAN+U (U = 1 eV on Ce)", "starting_structure": "a measured one from the Crystallography Open Database", "slab": {"atoms": 60, "thickness_A": 24.8, "surface_cell": {"a": 5.21, "b": 6.8, "gamma": 69.2}}}, "ground_state": {"method": "r²SCAN+U", "program": "dft", "energy_above_hull_meV_per_atom": 0, "magnetic_order": "ferromagnetic", "kind_of_order_is_decided_in_this_method": false}, "notes_on_the_results": {"notes": ["The lowest of the face's empty states lies only 1.33 eV under the vacuum level, and so may reach well outside the face.", "In HSE06 the crystal and the slab may have their open shells in different states, so its band edges are less sure.", "In the slab's middle, the orbitals that have a U started from the crystal's own filling. Near its faces they went on from a thinner slab's, which had started from that too. The free atoms were slightly shaken. Some or all of the outer Ce ions ended in another filling than the crystal's. The outer ions' other fillings weren't searched, and one may lie lower.", "The remaining notes are on the crystal's structure and ground state.", "The magnetic order is undecided, since the lowest states are too close to rank with confidence.", "The gap depends on the order: in r²SCAN+U and on the same k-points, another state, with opposed spins and no net moment, has a gap that is 0.08 eV wider."]}, "run_times": {"this_property": ["The learned potential PET-OMat, first guess at the structure, which DFT may not use (12 atoms): 10 s on 4 vCPUs (AMD EPYC).", "The learned potential PET-OMat, screening and relaxations of candidate slabs, 3 runs (at most 96 atoms): from 74 s (1 face) to 8.0 min (14 faces) on 16 vCPUs (AMD EPYC), summing to 11 min.", "r²SCAN+U relaxation in a fixed cell, with its SCF unconverged, 2 runs (spin-polarised, cell with vacuum): 4.3 min (24 atoms, 12 k-points) and 5.2 min (36 atoms, 9 k-points) on 16 vCPUs (AMD EPYC).", "r²SCAN+U relaxation in a fixed cell, 12 runs (spin-polarised): from 99 s (12 atoms, 60 k-points, 6 steps) to 68 min (60 atoms, 16 k-points, cell with vacuum, 8 steps) on 16 vCPUs (AMD EPYC), summing to 5.1 h.", "r²SCAN+U single point, 3 runs (12 atoms, spin-polarised): from 58 s (60 k-points) to 69 s (72 k-points) on 4 vCPUs (AMD EPYC), summing to 3.2 min.", "r²SCAN+U single point, 13 runs (spin-polarised): from 44 s (24 atoms, 9 k-points, cell with vacuum) to 10 min (60 atoms, 30 k-points, cell with vacuum) on 16 vCPUs (AMD EPYC), summing to 40 min.", "r²SCAN+U single point with band energies, 4 runs (spin-polarised, cell with vacuum): from 4.8 min (36 atoms, 16 k-points, bands at 38 k-points) to 25 min (60 atoms, 30 k-points, bands at 29 k-points) on 16 vCPUs (AMD EPYC), summing to 66 min.", "r²SCAN+U single point with band energies (12 atoms, 45 k-points, bands at 1 k-point, spin-polarised): 32 s on 4 vCPUs (AMD EPYC).", "HSE06 single point with band energies (12 atoms, 45 k-points, bands at 3 k-points, spin-polarised): 2.7 min on 16 vCPUs (AMD EPYC).", "HSE06 single point, 4 runs (spin-polarised, cell with vacuum): from 35 min (24 atoms, 9 k-points) to 3.6 h (36 atoms, 9 k-points) on 16 vCPUs (AMD EPYC), summing to 7.0 h.", "HSE06 single point, with its SCF unconverged, 3 runs (36 atoms, spin-polarised, cell with vacuum): from 3.3 min (6 k-points) to 8.6 min (9 k-points) on 16 vCPUs, summing to 17 min.", "Together these used 233 vCPU-hours.", "These runs were for 4 cuts of its faces together."]}}